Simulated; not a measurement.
{"formula": "Ga2SbP", "space_group": "P-4m2", "property": "piezoelectric response", "method": {"name": "r²SCAN+rVV10, from the Berry phases and stresses of strained cells, the Born charges and the vibrations at Γ, at 0 K, with the response to a field in r²SCAN", "program": "dft", "known_error": "In our tests of r²SCAN on three crystals like wurtzite, d₃₃ was 2 to 20% from the measured one, and a soft crystal's coefficients, or those whose electrons' and atoms' parts largely cancel, can be much further off."}, "notes": ["The coefficients are the independent ones of one domain, in Voigt's notation, with x along a and y in the plane of a and b. e is for a held strain, and d for a free crystal. Both change sign in the inverted crystal.", "The values leave out spin–orbit coupling.", "The remaining notes are on the crystal's structure and ground state.", "With spin–orbit coupling a gap in r²SCAN+rVV10 is usually too narrow, so it needn't be nearer the real one than the gap without."], "caution": "Some of these results are doubtful; see the notes after them.", "values": {"largest_longitudinal_e_C_per_m2": 0.29, "largest_longitudinal_d_pC_per_N": 2.7, "largest_shear_d_pC_per_N": 4.9, "size_of_hydrostatic_d_pC_per_N": 0.0, "largest_longitudinal_g_mV_m_per_N": 20.9, "largest_thickness_coupling_k2_percent": 0.5, "largest_shear_thickness_coupling_k2_percent": 1.0, "largest_clamped_film_e31f_C_per_m2": 0.26, "largest_harvesting_figure_GPa": 0.54, "e_C_per_m2": {"e15": -0.26, "e31": -0.22}, "d_pC_per_N": {"d15": -4.9, "d31": -2.0}, "elastic_constants_GPa": {"C11": 136, "C12": 22.9, "C13": 48.6, "C33": 113, "C44": 53.2, "C66": 30.8}}, "structure": {"cell": {"a": 4.075, "c": 5.787}, "sites": [["Ga", "2g", 0, 0.5, 0.2761], ["Sb", "1a", 0, 0, 0], ["P", "1c", 0.5, 0.5, 0.5]], "relaxed_in": "r²SCAN+rVV10", "starting_structure": "a calculated one from the Open Quantum Materials Database"}, "ground_state": {"method": "r²SCAN+rVV10", "program": "dft", "energy_above_hull_meV_per_atom": 77, "magnetic_order": "none"}, "notes_on_the_results": {"notes": ["The longitudinal e is largest in size along (x, y, z) = (0.82, 0.00, 0.58), at −0.29 C/m². Of that, −0.83 comes from the electrons with the atoms held, and +0.54 from the atoms' shifts.", "A plate's most nearly longitudinal thickness vibration has a coupling k² of up to 0.5%, with the plate's normal along (x, y, z) = (0.82, 0.00, 0.58). Along it, the static permittivity with the cell held is 14.2, and the stiffness against stretching is 142 GPa. A shear thickness vibration's k² is up to 1.0%, with the normal along a. Its motion is along (x, y, z) = (0.00, 0.00, 1.00), with an e of 0.26 C/m² in size and a stiffness at zero field of 53.2 GPa. The static permittivity along that normal is 14.3.", "In a film that its substrate holds in the plane, the transverse coefficient e₃₁,f, which is the charge on its faces for a stretch in the plane, is up to 0.26 C/m² in size, with the film's normal along the lattice's [110]. With that normal, e₃₁,f is −0.26 C/m² for a stretch along (x, y, z) = (0.50, −0.50, 0.71), against +0.26 for one across that. Of the −0.26, −0.70 comes from the electrons with the atoms held, and +0.44 from the atoms' shifts, to which the vibration at 321 cm⁻¹ (74% P and 25% Ga, by kinetic energy) gives +0.30. The harvesting figure e₃₁,f²/ε is up to 0.54 GPa, with the normal along the lattice's [110], where the film's relative permittivity is 14.3.", "In size, the largest longitudinal d is 2.7 pC/N, along (x, y, z) = (0.82, 0.00, 0.58). The largest voltage coefficient g of a plate with electrodes on its faces, which is d over the free crystal's permittivity, both along its normal, is 20.9 mV m/N, along (x, y, z) = (0.82, 0.00, 0.58). The largest shear coefficient of any cut is 4.9 pC/N in size, with the field along a, and the shear in a plane that contains the field. The crystal isn't polar, so an equal pressure on all sides gives no polarisation.", "The electrons' and the atoms' parts largely cancel, so e and the figures that follow from it are rough.", "The remaining notes are on the crystal's structure and ground state.", "In r²SCAN+rVV10, a gap as narrow as this crystal's is often half the real one, or less."]}, "run_times": {"this_property": ["r²SCAN+rVV10 finite-difference Γ-point phonons with their ground state (4 atoms, 392 k-points): 23 s on 16 vCPUs (AMD EPYC).", "r²SCAN DFPT permittivity and Born charges with their ground state (4 atoms, 392 k-points, further k-points of its own for the field's response): 72 s on 4 vCPUs (AMD EPYC).", "r²SCAN+rVV10 single point with Berry-phase polarisation, 5 runs (4 atoms, 968 k-points): 16 to 30 s each on 4 vCPUs (AMD EPYC), summing to 2.0 min.", "Together these used 19 vCPU-minutes."]}}